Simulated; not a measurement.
{"property": "how strain changes a hop's barrier", "host": "monoclinic ZrO2", "formula": "ZrO2", "defect": "an interstitial Co", "symbol": "Co_i", "method": "Plane-wave PAW DFT, in a supercell of 144 sites with one k-point away from Γ, Gaussian smearing of 0.01 eV and no symmetry, at 0 K and without vibrations, dispersion or spin–orbit coupling. The starts are the lowest form and the highest saddle of the lowest path for long-range travel that a search with elastic bands had found in r²SCAN, without strain and with an older build. r²SCAN relaxed the atoms to 0.005 eV/Å without strain, and to 0.01 at each strain of the series. The saddle, to twice those forces, came from a minimum-mode search that tested its curvature and order once but not its ends, and was mostly followed by relaxations across that mode and our own Newton steps along it. HSE06 and PBEsol each moved the atoms again, without strain. Each method has its own lattice and elastic constants, and its cutoff's middle is 570 eV in r²SCAN, 510 eV in HSE06 and 510 eV in PBEsol. Each relaxed cell was searched for lower electronic states, with an open shell's net spin held. A strained one starts from the unstrained structure and magnetic order, so another form may come lower under strain. Dipoles come from the stress less the perfect supercell's, averaged over the defect's own symmetry. Charged formation energies have Kumagai and Oba's correction, with r²SCAN's static permittivity and its slope in the strain. Their dipoles take the band edge's own slope, in place of the program's estimated offset. A barrier is a plain difference of energies.", "known_error": "This kind missed its check against measurements. The main methods missed five measured migration volumes, all small, by 93% of their mean size on average. Only one was in a host with a gap, germanium, where r²SCAN has the right sign but over twice the size. No saddle's anisotropy was checked. A migration volume can depend on the supercell's size, mostly in oxides and Ge. In r²SCAN a larger supercell changed 13 of 77 migration volumes by over 10% and 0.5 Å³, with a median of 19% among those. Ten of them were among the 32 in oxides, and two among the five in Ge.", "definitions": "Strain and stress are positive in tension. The conventional cell's a lies along x and its b in the plane of x and y, and tensors are listed as xx, yy, zz, yz, xz and xy. The elastic dipole is minus the formation energy's slope in the strain, with the atoms' chemical potentials fixed. The relaxation volume is that energy's slope in the pressure, where 1 Å³ is 6.24 meV/GPa. It's the crystal's change of volume at a fixed number of sites. An atom's listed neighbours are only its nearest, and may leave out bonds that are over about a tenth longer. A charged defect's values depend on where its electrons go, and have the Fermi level tied to the valence band's top unless they name the conduction band. Where a strain splits either edge, dipoles and slopes take its mean. The barrier is the saddle's energy over the lowest form's, which needn't lie beside it, and leaves out the defect's formation. The migration dipole is the saddle's less the mean over the lowest form's orientations, and a positive migration volume means that pressure raises the barrier. Under biaxial strain the crystal is a film on the named plane with a free face, and under uniaxial stress a bar along the named direction with free sides, both by linear elasticity.", "notes": ["By the search, a change of spin on the way could lower the barrier.", "Another saddle on the path lay within 0.15 eV of this one, and could become the highest under strain.", "Another path's top lay within 0.15 eV of this saddle, and could come lower under strain.", "This charge needn't be the stable one at a given Fermi level.", "Without strain, one such path runs only within one plane, or any equivalent one, and the search found none as low that spreads further.", "All the methods share a supercell and k-point that needn't have the host's symmetry. Where an unpaired electron has nearly equal orbitals to choose from, that can pick one or turn the dipole.", "At some strains the program doubted the state or energy of the saddle (changed_orbitals)."], "host_crystal": {"space_group": "P2_1/c", "a_b_c_Å": {"r²SCAN": [5.153, 5.225, 5.33], "HSE06": [5.15, 5.197, 5.323], "PBEsol": [5.128, 5.211, 5.296]}, "β_in_r²SCAN_degrees": 99.4, "volume_per_atom_Å3": {"r²SCAN": 11.8, "HSE06": 11.71, "PBEsol": 11.63}, "bulk_modulus_GPa": {"r²SCAN": 176, "HSE06": 203, "PBEsol": 170}, "elastic_constants_in_r²SCAN_GPa": {"C11": 320, "C12": 175, "C13": 88, "C15": 48, "C22": 399, "C23": 166, "C25": -6, "C33": 248, "C35": 9, "C44": 86, "C46": -10, "C55": 89, "C66": 130}, "band_gap_eV": {"r²SCAN": 4.15, "HSE06": 5.3, "PBEsol": 3.59}, "gap_under_pressure_meV_per_GPa": {"r²SCAN": 0.8, "HSE06": -3.6, "PBEsol": 6.0}}, "lowest_form": {"charge": 3, "net_spin_μB": 2, "structure_in_r²SCAN": {"point_group_within_0.04_Å": "-1", "in_words": "One Co lies between the sites, with 4 O at 1.82 to 1.84 Å and 2 Zr at 2.60 Å. The host's other largest moves are Zr by 0.33 Å and Zr by 0.33 Å. The largest moments, in μB, are 1.72 on Co.", "nearest_atoms_Å": ["Co 0.00 0.00 0.00", "O -0.45 1.58 0.78", "O 0.45 -1.58 -0.78", "O 0.02 -0.80 1.66", "O -0.02 0.80 -1.66", "Zr -1.96 0.23 1.69", "Zr 1.96 -0.23 -1.69"]}, "Bader_charges_and_volumes_in_r²SCAN": "Co +1.38 e and 8.3 Å³; the perfect host's O -1.34 e and 12.7 Å³; the perfect host's Zr +2.69 e and 10.0 Å³", "elastic_dipole_eV": {"r²SCAN": [3.8, 12.9, 8.2, -0.3, -3.1, -4.1], "HSE06": [5.2, 13.1, 12.0, -0.1, -3.7, -4.5], "PBEsol": [2.0, 12.0, 5.9, -0.2, -2.1, -3.5]}, "relaxation_volume_Å3": {"r²SCAN": 6.6, "HSE06": 8.0, "PBEsol": 4.8}, "relaxation_volume_with_the_Fermi_level_at_the_conduction_band_Å3": {"r²SCAN": 7.0, "HSE06": 6.3, "PBEsol": 7.7}}, "saddle": {"charge": 3, "net_spin_μB": 2, "structure_in_r²SCAN": {"point_group_within_0.04_Å": "1", "in_words": "One Co lies between the sites, with 4 O at 1.78 to 2.02 Å. One Zr lies between the sites, with 6 O at 1.97 to 2.22 Å. A site of Zr, which in the perfect crystal has 7 neighbours at a mean 2.16 Å, is empty, with 7 O at 2.10 to 2.39 Å from its middle. The host's other largest moves are O by 0.51 Å, O by 0.51 Å and O by 0.30 Å. The largest moments, in μB, are 1.75 on Co.", "nearest_atoms_Å": ["Zr 0.52 0.94 -0.94", "Co -0.23 -1.48 0.61", "O 1.11 -0.97 -0.45", "O 0.55 -0.56 2.02", "O -1.87 -0.78 1.38", "O 1.46 1.67 0.63", "O -0.99 2.21 -1.18", "O -0.78 -2.83 -0.78", "O 1.73 2.33 -1.90", "O -1.17 -0.37 -1.40", "O 1.27 -0.01 -2.80", "O -1.50 2.17 1.58"]}, "Bader_charges_and_volumes_in_r²SCAN": "Co +1.40 e and 8.1 Å³; Zr +2.60 e and 10.2 Å³", "elastic_dipole_eV": {"r²SCAN": [19.6, 22.7, 33.8, -5.2, 2.1, 2.0], "HSE06": [20.9, 23.9, 37.7, -6.3, 1.6, 3.5], "PBEsol": [17.1, 22.9, 28.8, -4.3, 2.5, 1.1]}, "relaxation_volume_Å3": {"r²SCAN": 24.6, "HSE06": 22.8, "PBEsol": 21.4}, "relaxation_volume_with_the_Fermi_level_at_the_conduction_band_Å3": {"r²SCAN": 25.0, "HSE06": 21.1, "PBEsol": 24.3}}, "hop": {"largest_moves_between_its_ends": "Co by (-0.5, 1.4, -0.1) Å", "barrier_eV": {"r²SCAN": 3.18, "HSE06": 2.99, "PBEsol": 3.07}, "migration_dipole_eV": {"r²SCAN": [15.8, 9.8, 25.7, -5.2, 5.2, 2.0], "HSE06": [15.8, 10.8, 25.7, -6.3, 5.3, 3.5], "PBEsol": [15.2, 11.0, 22.9, -4.3, 4.6, 1.1]}, "migration_volume_Å3": {"r²SCAN": 18.0, "HSE06": 14.9, "PBEsol": 16.6}, "slopes_of_the_barrier": {"meV_per_%_of_biaxial_strain": {"(0 0 1)": {"r²SCAN": 22, "HSE06": 1, "PBEsol": -24}}, "meV_per_%_of_strain_under_uniaxial_stress": {"[1 0 0]": {"r²SCAN": -74, "HSE06": -54, "PBEsol": -63}}}, "classical_rates_with_an_assumed_prefactor_of_1e13_per_s": {"at_400_°C": {"log10_of_hops_per_s": {"r²SCAN": -10.8, "HSE06": -9.4, "PBEsol": -10.0}, "factor_at_1_GPa_of_pressure": {"r²SCAN": 0.14, "HSE06": 0.2, "PBEsol": 0.17}, "range_of_the_methods_in_decades": 1.4}}}, "agreement_of_the_methods": "Each of the defect's volumes and slopes has 3 methods. Of the 7 that aren't close to zero, they differ on the sign of 1 (the biaxial slope for the barrier on (0 0 1)), and their range is a median 18% of the largest size.", "series_in_r²SCAN": {"hydrostatic_pressure": {"volume_change_%": [-1.5, 0.0, 1.5], "pressure_GPa": [2.44, 0.0, -2.84], "lowest_form": {"mean_distance_from_Co_to_its_4_nearest_O_Å": [1.827, 1.827, 1.827]}, "saddle": {"mean_distance_from_Co_to_its_3_nearest_O_Å": [1.87, 1.859, 1.862]}, "barrier_eV": [3.474, 3.176, 2.89]}, "biaxial_strain_on_(0 0 1)": {"strain_%": [-2.0, -1.0, 0.0, 1.0, 2.0], "stress_GPa": [-7.99, -4.03, 0.0, 3.92, 7.67], "volume_change_per_unit_strain": 0.99, "lowest_form": {"mean_distance_from_Co_to_its_4_nearest_O_Å": [1.83, 1.83, 1.827, 1.822, 1.819]}, "saddle": {"mean_distance_from_Co_to_its_3_nearest_O_Å": [1.786, 1.816, 1.859, 1.901, 1.95]}, "barrier_eV": [3.07, 3.147, 3.176, 3.201, 3.231]}, "uniaxial_stress_along_[1 0 0]": {"strain_%": [-1.0, 0.0, 1.0], "stress_GPa": [-2.08, 0.0, 2.22], "volume_change_per_unit_strain": 0.52, "lowest_form": {"mean_distance_from_Co_to_its_4_nearest_O_Å": [1.83, 1.827, 1.823]}, "saddle": {"mean_distance_from_Co_to_its_3_nearest_O_Å": [1.853, 1.859, 1.865]}, "barrier_eV": [3.259, 3.176, 3.111]}}, "run_times": ["r²SCAN relaxation and search for lower states of the perfect supercell, in the DFT code (144 atoms): 147 s on 8 vCPUs (AMD EPYC).", "r²SCAN relaxation and search for lower states, in the DFT code (145 atoms): 815 s on 8 vCPUs (Intel Xeon).", "r²SCAN relaxations and searches for lower states under strain of the perfect supercell, in the DFT code, 3 runs (144 atoms): 333 to 593 s each on 8 vCPUs (AMD EPYC).", "r²SCAN relaxations and searches for lower states under strain, in the DFT code (145 atoms): 2,839 s on 8 vCPUs (AMD EPYC).", "r²SCAN saddle search and search for lower states, in the DFT code (145 atoms): 5,993 s on 8 vCPUs (Intel Xeon).", "r²SCAN saddle searches and searches for lower states under strain, in the DFT code (145 atoms): 8,491 s on 8 vCPUs (AMD EPYC).", "HSE06 relaxation and search for lower states of the perfect supercell, in the DFT code (144 atoms): 37 s on one H200.", "HSE06 relaxation and search for lower states, in the DFT code (145 atoms): 50 s on one H100.", "HSE06 saddle search and search for lower states, in the DFT code (145 atoms): 249 s on one H100.", "PBEsol relaxation and search for lower states of the perfect supercell, in the DFT code (144 atoms): 89 s on 8 vCPUs (AMD EPYC).", "PBEsol relaxation and search for lower states, in the DFT code (145 atoms): 414 s on 8 vCPUs (AMD EPYC 9755).", "PBEsol saddle search and search for lower states, in the DFT code (145 atoms): 340 s on 8 vCPUs (AMD EPYC 9755)."]}